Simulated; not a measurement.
{"formula": "CuCrO2", "space_group": "R-3m", "property": "the elastic constants, and the bulk, shear and Young's moduli", "method": {"name": "small strains, starting from the crystal as relaxed in rVV10", "program": "VASP 6.6.1", "run_in": "rVV10", "as_run": ["VASP strained the relaxed crystal, in rVV10."], "by_quantity": ["bulk modulus: rVV10, Hill's mean"], "in_general": "The cell is strained slightly along each independent direction, its atoms are relaxed, and the elastic constants are read from the stresses, in the ground state's own method and magnetic order. The moduli are Hill's means for a dense polycrystal at 0 K. They say how a perfect crystal gives at first, and nothing of when it yields or breaks. Our DFT code, VASP or ABINIT gives the forces and stresses, and our own scripts fit the constants to them. Outside our DFT code they also relax the atoms, and they correct VASP's stress for its cutoff."}, "notes": ["VASP strained the relaxed crystal, in rVV10."], "structure": {"cell": {"a": 2.982, "c": 17.424}, "sites": [["Cu", "3a", 0, 0, 0], ["Cr", "3b", 0, 0, 0.5], ["O", "6c", 0, 0, 0.1072]], "relaxed_in": "rVV10", "starting_structure": "a measured one from the Crystallography Open Database"}, "values": {"bulk_modulus_in_GPa": 153, "shear_modulus_in_GPa": 52, "Young's_modulus_in_GPa": 141}, "notes_on_the_results": {"notes": ["Elastic constants in GPa (atoms relaxed under strains of about 1%, x along a and y in the plane of a and b, averaged over magnetic domains): C₁₁ = 197, C₁₂ = 74.4, C₁₃ = 135, C₃₃ = 444, C₄₄ = 32.4, C₁₄ = −5.1.", "A polycrystal, by Hill's mean: bulk modulus 153 GPa, shear modulus 52.4 GPa, Young's modulus 141 GPa, Poisson's ratio 0.35."]}, "run_times": {"this_calculation": ["The learned potential PET-OMat, finite-difference Hessian to precondition DFT's relaxation, 9 runs (16 atoms): 10 to 12 s each on 4 vCPUs (Intel Xeon), summing to 96 s.", "VASP, rVV10 relaxation in a fixed cell for the elastic constants, 9 runs (16 atoms, 120 k-points, spin-polarised): from 6.7 min (3 steps) to 33 min (5 steps) on 32 vCPUs, summing to 1.9 h.", "Together these used 62 vCPU-hours."]}}